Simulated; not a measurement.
{"formula": "NaBaRh4P4", "space_group": "Cmmm", "property": "Bader charges", "method": {"name": "r²SCAN, with Bader's analysis of the density", "program": "our DFT code", "known_error": "In our tests on over 100 crystals, our DFT code's and VASP's mean charges of an element differed by 0.01 e in the median, and by about 0.3 e at most, in perchlorates, where our DFT code's match a calculation with all the electrons."}, "notes": ["Sites are numbered by element in the order of the structure's list, and are given only where an element's atoms differ by 0.05 e or more.", "A Bader charge is not an oxidation state: in a salt it's usually smaller, and in an alloy it also counts how the atoms share the space.", "Our own script averages the atoms' charges, and gives any maximum of the density on a bond between two like atoms of a non-metal or metalloid to those atoms.", "Electrons between the atoms, as in an electride, count as an atom's unless the density has a maximum there."], "structure": {"cell": {"a": 5.52, "b": 12.57, "c": 5.523}, "sites": [["Na", "2a", 0, 0, 0], ["Ba", "2c", 0.5, 0, 0.5], ["Rh", "8m", 0.25, 0.25, 0.2483], ["P", "4i", 0, 0.354, 0], ["P", "4j", 0, 0.1504, 0.5]], "relaxed_in": "r²SCAN", "starting_structure": "a calculated one, made by putting other elements into a structure from the Materials Project or the Crystallography Open Database and relaxing it with the learned potential PET-OMat"}, "values": {"mean_charges_e": {"Na": 0.87, "Ba": 1.33, "Rh": -0.17, "P": -0.38}, "charges_of_unlike_sites_e": {"P1": -0.42, "P2": -0.35}, "mean_basin_volumes_Å3": {"Na": 10.5, "Ba": 25.9, "Rh": 17.2, "P": 21.6}}, "ground_state": {"method": "r²SCAN", "program": "our DFT code", "energy_above_hull_meV_per_atom": 0, "magnetic_order": "none"}, "run_times": {"this_property": ["Our DFT code, r²SCAN single point with Bader charges (10 atoms, 480 k-points): 43 s on 4 vCPUs (Intel Xeon)."]}}